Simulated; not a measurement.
{"material": "amorphous Si₉₀Mg₁₀ oxynitride with 25% N", "nominal_atomic_percent": {"Mg": 3.72, "N": 15.7, "O": 47.11, "Si": 33.47}, "how_its_cells_were_made": "The learned potential PET-MAD-S 1.6 cooled 6 melts of about 102 atoms (starting temperature 3900 to 4400 K) at 86 to 97 K/ps, with its pressure corrected to DFT's, to 45% of their starting temperature, and then to 300 K in a few ps. VASP, in r²SCAN+rVV10 without spin, then relaxed each glass's atoms and volume at 0 K. Springs kept the hot anions from pairing. So fast a quench leaves more disorder than a real glass has, and the composition may really crystallise or unmix.", "cell": "Number 5 of 6. One cell's values scatter about the glass's.", "atoms_in_the_cell": {"Mg": 4, "N": 16, "O": 48, "Si": 34}, "structure": {"method": "A learned potential's quench, last relaxed in r²SCAN+rVV10 by our DFT code.", "cubic_cell_side_angstrom": 11.1, "positions_angstrom": {"Mg": [[1.36, 4.2, 8.38], [6.38, 0.07, 1.99], [3.94, 0.5, 7.05], [6.78, 8.17, 8.34]], "N": [[3.17, 4.76, 1.89], [9.38, 10.7, 4.67], [5.33, 7.89, 9.88], [6.16, 10.08, 0.31], [0.9, 2.34, 9.06], [5.93, 5.17, 1.5], [4.21, 3.43, 0.04], [6.02, 1.63, 10.11], [8.76, 6.05, 0.76], [8.42, 4.13, 2.29], [3.32, 9.57, 7.24], [7.98, 1.09, 6.75], [3.66, 1.68, 8.73], [6.77, 2.1, 1.74], [8.13, 0.73, 10.98], [7.67, 9.32, 6.68]], "O": [[4.19, 9.73, 4.68], [7.86, 8.06, 10.27], [11.07, 7.1, 5.35], [8.7, 8.04, 4.53], [1.53, 4.28, 10.84], [9.43, 1.67, 2.0], [4.09, 6.2, 8.23], [9.66, 5.95, 3.62], [1.01, 2.55, 1.76], [0.85, 5.98, 8.58], [5.69, 11.08, 6.28], [1.96, 1.15, 6.83], [9.66, 10.27, 1.85], [2.16, 3.82, 6.69], [6.89, 9.9, 4.12], [1.79, 10.82, 9.05], [5.34, 0.68, 3.68], [9.98, 2.21, 6.11], [9.4, 1.87, 8.88], [8.15, 2.05, 4.18], [0.61, 8.69, 8.07], [7.5, 3.77, 10.81], [4.09, 7.17, 2.36], [8.86, 6.06, 6.31], [10.61, 7.58, 10.27], [0.48, 0.4, 3.23], [5.27, 4.99, 6.17], [1.34, 2.52, 4.47], [4.79, 3.17, 3.13], [6.48, 7.77, 1.5], [2.42, 8.08, 9.43], [2.95, 1.26, 2.88], [10.33, 3.2, 10.95], [4.64, 7.52, 5.9], [0.13, 8.96, 3.51], [3.32, 6.12, 10.68], [6.71, 10.49, 8.73], [2.18, 8.28, 5.12], [8.36, 3.84, 7.56], [3.5, 5.65, 4.39], [1.53, 6.79, 3.09], [6.0, 6.43, 3.93], [6.75, 6.01, 7.93], [9.0, 6.03, 9.03], [5.27, 3.85, 8.65], [3.75, 1.99, 5.32], [10.73, 0.65, 10.92], [11.07, 4.93, 1.73]], "Si": [[2.08, 9.42, 8.33], [4.87, 6.13, 5.09], [7.19, 2.2, 0.09], [3.54, 8.73, 5.82], [4.7, 2.61, 9.64], [1.39, 1.71, 3.07], [0.42, 3.7, 0.8], [9.58, 5.34, 2.15], [8.16, 2.51, 2.62], [2.98, 6.09, 2.91], [2.04, 1.28, 8.56], [7.12, 10.81, 7.19], [9.09, 6.94, 10.41], [0.67, 7.43, 9.1], [8.96, 1.18, 5.29], [7.53, 4.8, 0.97], [8.21, 9.44, 5.1], [10.66, 1.96, 9.91], [3.02, 4.68, 0.21], [5.65, 6.66, 2.33], [4.17, 1.85, 3.75], [6.69, 0.06, 10.25], [3.89, 7.13, 9.58], [2.2, 2.49, 5.87], [4.73, 3.92, 1.67], [8.3, 5.44, 7.7], [0.95, 7.78, 4.25], [9.5, 0.48, 0.86], [10.45, 10.36, 3.31], [8.95, 2.33, 7.43], [5.54, 10.55, 4.74], [9.53, 6.74, 5.01], [5.28, 5.19, 7.78], [6.34, 8.45, 0.0]]}}, "density": {"method": "The volume that VASP's r²SCAN+rVV10 gave after the learned potential's quench.", "known_error": "It was 4% from the measured density (root mean square) in 45 oxide glasses and dense films.", "g_per_cm3": 2.48}, "thermal_conductivity": {"method": "Calculated by the harmonic theory of Allen and Feldman, in r²SCAN+rVV10 without spin, by our plane-wave PAW DFT code. That relaxed the cell's atoms again at its volume, to 0.003 eV/Å, and found its force constants by perturbation theory, at 500 eV and Γ. They were interpolated to 4×4×4 wavevectors, with the long-ranged forces of the Born charges. A mode's diffusivity sums its couplings to the others by the heat flux, and we gave that sum's delta function a Gaussian's standard deviation of 1.5 meV, which is four spacings of the lower half of the modes. The modes have Bose–Einstein statistics, and the structure is frozen at every temperature. Anharmonicity, the long free paths of sound waves, any electrons' heat and a film's interfaces are left out.", "known_error": "It usually reads low, and it failed its check on films. For about 55 bulk oxide glasses at room temperature, it gave a median 0.8 of the measured value, and 0.65 to 1.1 for eight in ten. About a quarter of those were measured as diffusivities, which we multiplied by our own heat capacities. For 19 oxide and nitride films the median was 0.8 too, but that range was 0.5 to 1.6, and it predicted the changes between one laboratory's films no better than assuming none. In–Zn and In–Ga–Zn oxides read 0.45 to 0.75, and no oxide of Hf or Zr could be checked. Other temperatures are nearly unchecked, and the cold values can be much lower still, as Si₃N₄'s was at 100 K.", "at_300_k_w_per_m_k": 1.02, "along_x_y_and_z_at_300_k_w_per_m_k": [0.942, 0.995, 1.11], "by_temperature_w_per_m_k": {"100 K": 0.456, "150 K": 0.669, "200 K": 0.822, "250 K": 0.932, "300 K": 1.02, "400 K": 1.13, "500 K": 1.2, "600 K": 1.24}}, "dielectric_response": {"method": "Perturbation theory in r²SCAN+rVV10 by our DFT code, on a shifted 2×2×2 mesh, with the ions' part from the harmonic modes at Γ. One soft mode can dominate that part in a cell.", "known_error": "These weren't themselves checked against measurements. In 356 oxide cells both constants were a median 2% above those of a method in VASP, whose static constant erred by about 25% against measured oxides. That one was 1.6 to 1.8 times too high for five of nine films with much La or Zr, and only 0.4 to 0.6 of the four highest measured constants, those of Nb₂O₅, SrTa₂O₆, LaLuO₃ and a bismuth borate.", "electronic_dielectric_constant": 2.59, "static_dielectric_constant": 5.32, "mean_born_charges_e": {"Mg": 2.02, "N": -2.05, "O": -1.73, "Si": 3.17}}, "run_times": ["r²SCAN+rVV10 relaxation, perturbation theory with a field and Allen–Feldman sums in our DFT code (102 atoms): 459 s on 16 vCPUs (AMD EPYC)."]}